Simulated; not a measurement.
{"formula": "KHF2", "space_group": "I4/mcm", "property": "the optical frequencies, with the atoms that move in each", "method": {"name": "lattice dynamics at Γ, starting from the crystal as relaxed in optB86b-vdW", "program": "VASP 6.6.1", "run_in": "optB86b-vdW", "as_run": ["VASP calculated the vibrations at Γ from displacements in optB86b-vdW, for the relaxed crystal."], "in_general": "The harmonic frequencies at the zone centre of the primitive cell are calculated in the ground state's own method and magnetic order, for a metal or an insulator. They leave out the longitudinal shift, anharmonicity and the rest of the zone, so they can't show that a crystal is stable. Against 15 or more crystals' measurements, r²SCAN's and HSE06's highest frequency was typically 2 or 3% off, more if soft. Our DFT code gives the force constants, or VASP the forces on displaced atoms, from which our own scripts take them. The scripts impose the crystal's symmetry and the acoustic sum rule, and find the modes."}, "notes": ["VASP calculated the vibrations at Γ from displacements in optB86b-vdW, for the relaxed crystal."], "values": {"lowest_optical_vibration_at_Γ_in_cm⁻¹": 99, "highest_vibration_at_Γ_without_the_longitudinal_shift_in_cm⁻¹": 1472}, "structure": {"cell": {"a": 5.647, "c": 6.733}, "sites": [["K", "4a", 0, 0, 0.25], ["H", "4d", 0, 0.5, 0], ["F", "8h", 0.1441, 0.6441, 0]], "relaxed_in": "optB86b-vdW", "starting_structure": "a measured one from the Crystallography Open Database"}, "notes_on_the_results": {"notes": ["Optical vibrations at Γ in cm⁻¹, each with the element that has the largest share of its kinetic energy: 99 (×2, 56% K), 122 (97% F), 138 (×2, 66% F), 148 (64% K), 153 (100% F), 155 (×2, 56% F), 163 (50% K), 190 (×2, 81% F), 210 (64% F), 617 (100% F), 626 (100% F), 1188 (×2, 97% H), 1188 (98% H), 1240 (97% H), 1472 (×2, 98% H). In a polar crystal these are the transverse frequencies.", "Each element's frequency in cm⁻¹, if one of its atoms moved in every primitive cell, all in step, with the other atoms held, as a root mean square over sites and directions: K 130, H 1283 and F 318. The root mean square of all the frequencies at Γ, with the three acoustic ones as zero, is 683 cm⁻¹."]}, "run_times": {"this_calculation": ["VASP, optB86b-vdW forces in one displaced cell for Γ phonons, 7 runs (8 atoms, 5×5×5 k-mesh): 44 to 94 s each on 16 vCPUs, summing to 7.2 min."]}}